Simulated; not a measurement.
{"step": "BBB* → B2* + B*", "face": "CoSi₂(111)", "about": "Part of a survey of atoms and small clusters of C, B, Si and P, some with N or O, which a precursor or co-reactant might leave in the thermal atomic layer deposition of CoSi2 on itself. The slab was cut from the crystal at rev-vdW-DF2's lattice (a = 5.349 Å), and is 10.7 Å thick, with its lowest 50% of atoms held and Si outermost. In rev-vdW-DF2 it had the lowest surface energy of 18 endings of 9 low-index faces that aren't polar, each in its smallest cell, at chemical potentials midway between those of the film's equilibria with its two neighbouring solids. In rev-vdW-DF2's tests of this slab with Cl, CO and an adatom, a finer k-mesh than the energies' moved an energy of adsorption by up to 0.02 eV (1.6%), a wider cell (where the site was the same) by 0.01 eV (1.2%), and more held layers by 0.09 eV (7.5%), where the percentages are of those energies' mean size.", "method": "Plane-wave PAW DFT in our DFT code. rev-vdW-DF2 made the structures and vibrations, from starts that learned potentials proposed, and r²SCAN+rVV10, optB88-vdW and RPBE are single points on those structures. optB88-vdW is close kin to rev-vdW-DF2, so their agreement shows little, and RPBE has no dispersion, so it binds large fragments too weakly. A star marks what is adsorbed. Each fragment is alone in its cell on a clean face, where a film that grows is crowded and rough. Energies are electronic, with no zero-point energy unless they say so. The slab is Co36Si72, with its lowest 54 atoms held, in a cell of 1.12 nm² by 25 Å, with a dipole correction. Its k-mesh is 2×2 shifted for structures and 3×3 shifted for energies, which are extrapolated from a Gaussian smearing of 0.2 eV. Each energy had a search for lower electronic states. rev-vdW-DF2's also tested for a magnet, and the other methods have spin only where it found one. Wavenumbers are with the slab held still, so by the reduced mass the stretch of a bond to one of its atoms is too low, by up to about half where that atom is much the lighter. Reactants and products are each at their lowest found, and apart, from runs that aren't among those timed here. Atoms count as bonded within 1.22 times the sum of their covalent radii plus 0.1 Å, and hollows of different stacking aren't told apart.", "search": "The learned potential PET-MAD began 18 scans and 40 guesses with the bonds half made, and refined the lowest, which it also tried at 24 other places. Another learned potential climbed from 32 copies of the lowest tops. DFT tried 3 of the lowest paths, and a lower one may exist. Moves between sites and conformers are taken to be faster than the step. One calculator jumped between all these structures, which is the likely cause of any warning on its trajectory's energy.", "known_errors": ["Against 15 barriers of small molecules on Ru, Rh, Ir and NiAl, derived from measurements (three are those of functionals that match molecular beams, one of them RPBE), the mean absolute error was 0.41 eV (46% of the mean size) in rev-vdW-DF2, 0.50 (55%) in r²SCAN+rVV10, 0.35 (39%) in optB88-vdW and 0.16 (18%) in RPBE. On average rev-vdW-DF2 put the 7 from the gas 0.56 eV (77%) too low, the 5 splittings on the surface 0.29 eV (31%) too low and the 3 recombinations 0.28 eV (22%) too high. In rev-vdW-DF2, 29 differences between them of over 0.2 eV (0.87 on average) were 58% off, and 86% had the right sign. So rev-vdW-DF2 missed our pass mark (0.2 eV and 25%, with differences under 50% off and 85% right in sign). RPBE met it. Trends between faces are barely tested. No measured case had a halogen, a precursor or a large ligand, or was on Mo or a silicide.", "No measured case had B, Si, P, a bare cluster or a C–C scission, and the error in an energy of formation grows with each atom.", "A random 162 steps were searched again on PET-MAD alone, about three times as hard and from another seed. In rev-vdW-DF2 its top was over 0.1 eV lower (about 14% of a typical barrier) in 24, and that much higher in 11. Only 10 of the lower ones were converged saddles that lead to the products, and those were at most 0.5 eV lower.", "As a test of the program alone, VASP made r²SCAN+rVV10 single points on the same structures for 1099 steps of smaller fragments without spin. Its barriers differed from our DFT code's by a mean 0.004 eV (0.6% of their mean size), and by at most 0.03."], "outcome": "The top is a saddle that was converged on DFT's forces, with a negative curvature along its mode. DFT relaxations from its two sides gave the structures before and after it. Those could stop at 0.05 eV/Å, so either may be a shelf and no true minimum.", "top_above_the_reactants_eV": {"rev-vdW-DF2": 0.81, "r²SCAN+rVV10": 0.76, "optB88-vdW": 0.81, "RPBE": 0.85, "range": "0.09 eV, 11% of their mean size (0.05 eV without RPBE)"}, "reaction_energy_eV": {"rev-vdW-DF2": -0.23, "r²SCAN+rVV10": -0.51, "optB88-vdW": -0.12, "RPBE": -0.37, "range": "0.39 eV, 127% of their mean size (0.39 eV without RPBE)", "signs": "agree"}, "rates": {"about": "By transition-state theory, at kT/h over the highest in free energy of the top and the two sides, with no tunnelling, diffusion or count of equivalent paths. Where two fragments meet, a constant is per site, and is to be multiplied by both coverages. The adsorbate's atoms vibrate harmonically on a rigid slab, with imaginary modes and those under 50 cm⁻¹ raised to that, which understates the entropy of what is loosely bound.", "°C": [200, 300, 400], "forward": {"rev-vdW-DF2_zero_point_change_to_the_top_eV": 0.0, "rev-vdW-DF2_prefactor_over_the_top_at_300_°C_per_s": "2.8e+12", "log10_rate_constant_per_s": {"rev-vdW-DF2": [3.9, 5.4, 6.4], "r²SCAN+rVV10": [4.3, 5.8, 6.7], "optB88-vdW": [3.9, 5.4, 6.4], "RPBE": [3.4, 5.0, 6.1], "range": [0.9, 0.8, 0.6], "range_without_RPBE": [0.4, 0.4, 0.3]}}, "backward": {"rev-vdW-DF2_zero_point_change_to_the_top_eV": -0.01, "rev-vdW-DF2_prefactor_over_the_top_at_300_°C_per_s": "4.7e+12", "log10_rate_constant_per_s": {"rev-vdW-DF2": [1.7, 3.6, 5.0], "r²SCAN+rVV10": [-0.9, 1.5, 3.2], "optB88-vdW": [2.8, 4.6, 5.8], "RPBE": [-0.2, 2.0, 3.6], "range": [3.7, 3.1, 2.6], "range_without_RPBE": [3.7, 3.1, 2.6]}}}, "in_rev-vdW-DF2": {"apart": {"BBB*": "B to 1 Co and 1 Si; B to 1 Co and 2 Si; B to 2 Co and 4 Si", "B*": "B to 3 Co and 4 Si", "B2*": "B to 2 Co and 3 Si (×2)"}, "along_the_path": {"before": {"eV_against_the_top_on_the_structures_mesh": -0.8, "parting_B2–B3_Å": 1.57, "bonded": "B to 2 Co and 4 Si; B to 1 Co and 2 Si; B to 1 Co and 1 Si"}, "top": {"eV_against_the_top_on_the_structures_mesh": 0.0, "parting_B2–B3_Å": 2.2, "bonded": "B to 2 Co and 3 Si (×2); B to 1 Co and 3 Si"}, "after": {"eV_against_the_top_on_the_structures_mesh": -0.91, "parting_B2–B3_Å": 3.15, "bonded": "B to 2 Co and 3 Si (×2); B to 2 Co and 4 Si"}}, "at_the_top": {"bonds_to_the_slab_Å": {"B1–Si(s)": [1.94, 2.23, 2.25], "B1–Co(s)": [2.0, 2.3], "B2–Si(s)": [1.99, 2.22, 2.43], "B2–Co(s)": [2.02, 2.19], "B3–Co(s)": [1.93], "B3–Si(s)": [1.97, 1.98, 2.53]}, "own_bonds_Å": {"B1–B2": 1.62}, "bader_charge_e": -2.42, "bader_charges_e": {"B1": -0.84, "B2": -0.61, "B3": -0.98}, "work_function_eV": {"clean": 5.15, "with_it": 4.87}, "d_band_centre_of_the_bonded_atoms_when_clean_eV": -1.26, "largest_move_of_a_slab_atom_Å": 0.91, "wavenumbers_cm-1": "118 324 346 439 453 462 581 694 1056", "structure_Å": "B1 0.00 0.00 0.53; B2 0.73 -1.45 0.47; B3 2.43 -2.80 0.82; Si(s) 0.47 -0.59 -1.57; Co(s) -1.27 -1.67 -0.42; Co(s) 0.29 1.59 -0.65; Si(s) 2.14 0.48 0.04; Si(s) -1.80 0.65 0.22; Co(s) 2.32 -1.68 -0.75; Si(s) 0.57 -3.42 0.66; Si(s) 2.20 -3.94 -1.43; Si(s) 4.29 -2.80 0.14"}}, "doubts": ["Some of these results are doubtful; see the notes after them."], "notes_on_the_results": {"doubts": ["On a rigid slab the saddle has no imaginary mode, so its lowest one is left out of the rates.", "The top moves an atom of the slab by 0.91 Å, so it doesn't simply lie on the face as that was cut."]}, "run_times": ["a search for a fragment's poses with the learned potential PET-MAD (111 atoms): 579 s on 16 vCPUs (AMD EPYC).", "a search for a step's saddles with the learned potential PET-MAD (111 atoms): 2,888 s on 16 vCPUs (AMD EPYC).", "rev-vdW-DF2 search for a saddle and its ends in our DFT code, with the learned potential PET-MAD choosing the steps, 3 runs (111 atoms): 726 to 1,820 s each on 16 vCPUs (AMD EPYC).", "rev-vdW-DF2 relaxation of a slab in our DFT code (108 atoms): 32 s on 16 vCPUs (AMD EPYC).", "rev-vdW-DF2 single point on a slab in our DFT code, with a search for lower electronic states, 3 runs (108 to 111 atoms): 21 to 783 s each on 16 vCPUs (AMD EPYC, Intel Xeon).", "r²SCAN+rVV10 single point on a slab in our DFT code, with a search for lower electronic states, 2 runs (108 to 111 atoms): 135 to 256 s each on 16 vCPUs (AMD EPYC).", "optB88-vdW single point on a slab in our DFT code, with a search for lower electronic states, 2 runs (108 to 111 atoms): 38 to 43 s each on 16 vCPUs (AMD EPYC).", "RPBE single point on a slab in our DFT code, with a search for lower electronic states, 2 runs (108 to 111 atoms): 31 to 49 s each on 16 vCPUs (AMD EPYC, Intel Xeon).", "searches for saddles and their ends with a learned potential, and not DFT (111 atoms): 32 s on one shared H100.", "rev-vdW-DF2 relaxation of a held top in our DFT code, with the learned potential PET-MAD choosing the steps (111 atoms): 121 s on 16 vCPUs (AMD EPYC).", "rev-vdW-DF2 force constants of an adsorbate by finite differences in our DFT code (111 atoms): 353 s on 16 vCPUs (Intel Xeon)."]}